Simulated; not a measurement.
{"fragment": "AlCpI2", "formula": "AlC5H5I2", "abbreviations": {"Cp": "cyclopentadienyl, C5H5"}, "face": "NiAl(100)", "about": "Part of a network of reactions for the thermal atomic layer deposition of NiAl on itself. The slab was cut from the crystal at rev-vdW-DF2's lattice (a = 2.881 Å), and is 8.6 Å thick, with its lowest 57% of atoms held and Al outermost. In rev-vdW-DF2 its surface energy is 26% above that of the lowest face that was tried, (110), at chemical potentials midway between those of the film's equilibria with its two neighbouring solids. In rev-vdW-DF2's tests of this slab with Cl, CO and an adatom, a finer k-mesh than the energies' moved an energy of adsorption by up to 0.02 eV (1.4%), a wider cell (where the site was the same) by 0.007 eV (0.4%), and more held layers by 0.03 eV (1.9%), where the percentages are of those energies' mean size.", "method": "Plane-wave PAW DFT. rev-vdW-DF2 made the structures and vibrations, from starts that learned potentials proposed, and r²SCAN+rVV10, optB88-vdW and RPBE are single points on those structures. optB88-vdW is close kin to rev-vdW-DF2, so their agreement shows little, and RPBE has no dispersion, so it binds large fragments too weakly. A star marks what is adsorbed. Each fragment is alone in its cell on a clean face, where a film that grows is crowded and rough. Energies are electronic, with no zero-point energy unless they say so. The slab is Al48Ni36, with its lowest 48 atoms held, in a cell of 1.00 nm² by 25 Å, with a dipole correction. Its k-mesh is 2×2 shifted for structures and 3×3 shifted for energies, which are extrapolated from a Gaussian smearing of 0.2 eV. Each energy had a search for lower electronic states. rev-vdW-DF2's also tested for a magnet, and the other methods have spin only where it found one. Free molecules and solids were relaxed in rev-vdW-DF2 too, in cells and meshes of their own, and each method has one cutoff for them and the slab. Atoms count as bonded within 1.22 times the sum of their covalent radii plus 0.1 Å, and hollows of different stacking aren't told apart. Wavenumbers are with the slab held still, so by the reduced mass the stretch of a bond to one of its atoms is too low, by up to about half where that atom is much the lighter.", "search": "The learned potential PET-MAD relaxed 112 starts, which were made by docking it at random sites. It then tried 96 changes to the lowest. Another learned potential relaxed 144 more starts. DFT relaxed 5 of the proposed structures.", "known_errors": ["Against 9 binding energies of H, O and small molecules on Ru, Rh and Ir, derived from measurements, the mean absolute error was 0.33 eV (29% of the mean size) in rev-vdW-DF2, 0.49 (43%) in r²SCAN+rVV10, 0.33 (29%) in optB88-vdW and 0.29 (25%) in RPBE. In rev-vdW-DF2, all of them were too strong. RPBE's error is mostly that of NH₃ and two alkanes, which it binds too weakly or not at all. In rev-vdW-DF2, 7 differences between them of over 0.2 eV (0.61 on average) were 25% off, and 100% had the right sign. So rev-vdW-DF2 missed our pass mark (0.2 eV and 25%, with differences under 50% off and 85% right in sign). Trends between faces are barely tested. No measured case had a halogen, a precursor or a large ligand, or was on Mo or a compound.", "In all 26 whole reactions that were checked against tabulated enthalpies (of metal halides, carbonyls and RuO₄), all four methods put the way from the gaseous precursor to the film too far uphill, by a mean 1.6 to 1.9 eV a molecule (47% to 57% of the mean size). Their spread doesn't show this error, and how it's shared among the steps is unknown.", "A random 75 early fragments were searched again, about three times as hard and from another seed. In rev-vdW-DF2 that found a state over 0.1 eV lower (3% of a mean formation energy) in 6 of them, by at most 0.8 eV. The larger ones among them had had about 50 to 65 starts on PET-MAD, where later ones have 112."], "first_starts_that_became_something_else_on_PET-MAD": {"Al(Cp)* + 2 I*": 70, "AlCpI* + I*": 12}, "adsorption_energy_eV": {"reaction": "AlCpI2(g) → AlCpI2*", "rev-vdW-DF2": -3.48, "r²SCAN+rVV10": -3.48, "optB88-vdW": -3.63, "RPBE": -1.78, "range": "1.85 eV, 60% of their mean size (0.15 eV without RPBE)", "signs": "agree"}, "formation_energy_eV": {"reaction": "Al(solid) + 5 CH4(g) + 2 HI(g) → AlCpI2* + 8.5 H2(g)", "rev-vdW-DF2": 0.4, "r²SCAN+rVV10": 0.96, "optB88-vdW": 0.05, "RPBE": 2.84, "range": "2.79 eV, 263% of their mean size (0.91 eV without RPBE)", "signs": "agree"}, "desorption": {"about": "Whole, by detailed balance with an ideal gas, assuming that every collision sticks with no barrier, on 15 sites a nm². It may react sooner. The adsorbate's atoms vibrate harmonically on a rigid slab, with imaginary modes and those under 50 cm⁻¹ raised to that, which understates the entropy of what is loosely bound.", "°C": [200, 300, 400], "rev-vdW-DF2_zero_point_change_on_adsorbing_eV": -0.09, "free_energy_of_adsorption_at_10_Pa_eV": {"rev-vdW-DF2": [-2.01, -1.69, -1.38], "r²SCAN+rVV10": [-2.01, -1.69, -1.37], "optB88-vdW": [-2.16, -1.84, -1.52], "RPBE": [-0.31, 0.01, 0.33]}, "log10_rate_constant_per_s": {"rev-vdW-DF2": [-17.8, -11.3, -6.7], "r²SCAN+rVV10": [-17.7, -11.2, -6.7], "optB88-vdW": [-19.4, -12.6, -7.8], "RPBE": [0.3, 3.7, 6.0], "range": [19.7, 16.3, 13.8], "range_without_RPBE": [1.7, 1.4, 1.1]}}, "in_rev-vdW-DF2": {"bonded": "Al to 1 Al; C to 1 Al (×4); I to 1 Al", "bonds_to_the_slab_Å": {"Al1–Al(s)": [2.64], "C2–Al(s)": [2.05], "C4–Al(s)": [2.03], "C6–Al(s)": [2.04], "C10–Al(s)": [2.04], "I13–Al(s)": [2.73]}, "own_bonds_Å": {"C2–C4": 1.56, "C4–C6": 1.55, "Al1–C8": 2.0, "C6–C8": 1.54, "C2–C10": 1.57, "C8–C10": 1.54, "Al1–I12": 2.56, "Al1–I13": 2.8}, "bader_charge_e": "not given, as its basins were doubtful", "work_function_eV": {"clean": 4.22, "with_it": 4.91}, "largest_move_of_a_slab_atom_Å": 0.14, "wavenumbers_cm-1": "15 24 35 54 77 93 172 174 208 247 272 349 366 416 466 532 606 665 704 770 832 882 890 926 930 981 994 1000 1036 1121 1133 1175 1185 1212 2817 2900 2921 2938 2947", "poses_and_their_eV_above_it_on_the_structures_mesh": [["Al to 1 Al; C to 1 Al (×4); I to 1 Al", 0.0], ["Al to 4 Al and 1 Ni; C to 1 Al (×4); I to 1 Al (×2)", 0.15], ["Al to 2 Al; C to 1 Al (×4); I to 1 Al", 0.17], ["Al to 2 Al; C to 1 Al (×3); I to 1 Al (×2)", 0.21], ["Al to 1 Al; C to 1 Al (×2); I to 1 Al (×2)", 0.28]], "structure_Å": "Al1 0.00 0.00 2.45; C2 -4.18 1.08 1.89; H3 -4.87 1.06 2.75; C4 -3.39 2.43 1.86; H5 -3.69 3.08 2.71; C6 -1.89 2.03 1.97; H7 -1.28 2.80 2.47; C8 -1.88 0.66 2.67; H9 -2.06 0.78 3.76; C10 -3.08 -0.03 2.02; H11 -3.45 -0.90 2.60; I12 1.74 0.88 4.11; I13 -0.25 -2.78 2.68; Al(s) 1.15 0.14 0.08; Al(s) -5.22 0.94 0.13; Al(s) -3.66 3.36 0.07; Al(s) -1.25 1.78 0.04; Al(s) -2.83 -0.63 0.09; Al(s) -0.41 -2.29 -0.01"}, "notes_on_the_results": {"doubts": ["It has a ring that lies on the slab, and holds its Al by only one carbon, so it's well on the way to splitting."]}, "run_times": ["a search for a fragment's poses with the learned potential PET-MAD (97 atoms): 838 s on 16 vCPUs (AMD EPYC).", "relaxations with a learned potential, and not DFT (97 atoms): 29 s on one shared H100.", "rev-vdW-DF2 relaxation of a slab, 6 runs (84 to 97 atoms): 53 to 231 s each on 16 vCPUs (AMD EPYC, Intel Xeon).", "rev-vdW-DF2 single point on a slab, with a search for lower electronic states, 3 runs (84 to 97 atoms): 25 to 725 s each on 16 vCPUs (AMD EPYC, Intel Xeon).", "r²SCAN+rVV10 single point on a slab, with a search for lower electronic states, 2 runs (84 to 97 atoms): 125 to 214 s each on 16 vCPUs (AMD EPYC, Intel Xeon).", "optB88-vdW single point on a slab, with a search for lower electronic states, 2 runs (84 to 97 atoms): 37 to 68 s each on 16 vCPUs (AMD EPYC).", "RPBE single point on a slab, with a search for lower electronic states, 2 runs (84 to 97 atoms): 50 to 58 s each on 16 vCPUs (Intel Xeon).", "rev-vdW-DF2 force constants of an adsorbate by finite differences in the DFT code, 3 runs (97 atoms): 384 to 696 s each on 16 vCPUs (AMD EPYC, Intel Xeon)."]}